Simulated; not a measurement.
{"material": "amorphous SiO₂/largely crystalline HfO₂ with an oxide layer of 50% Sn and 50% W, at 10.9×10¹⁴ cations/cm²", "family": "thinner and thicker dipole layers between amorphous silica and largely crystalline hafnia", "design": {"dopant": "W", "codopant": "Sn", "share": 50, "cations": 12}, "added_cations_1e14_per_cm2": {"Sn": 5.44, "W": 5.44}, "method": "Learned potentials made this structure. NEP89 quenched the two films, and PET-MAD relaxed them, and then, with every mass set to 25 u, melted the middle of the stack at 5000 K, held it at 3200 K for 4.5 ps, cooled it to 1400 K in 9 ps and then to 100 K, and relaxed it. r²SCAN in our DFT code at 500 eV (PAW, Γ point, dipole correction) then relaxed it for up to 12 steps, towards 0.12 eV/Å. Atoms tagged 0 stayed where the potentials put them, and those tagged 2 moved as one body. The undoped stacks' and crystalline oxides' values were calculated beforehand in our DFT code, with the same PAW files. A threshold shift is the vacuum step of a blank, which is the same stack with a layer of HfO₂, less this stack's. The blank's layer has as many cations as this one. What HSE06 adds to the blank is taken from a blank with eight. No cell was tested for whether bonds still join the silica to the hafnia.", "check_against_measurements": {"summary": "At these doses this method failed its check, on La, Al and Y. With 4 cations their shifts from the blank were 0.165 V off (root mean square), where predicting no shift gives 0.166, and with 12 they were 0.37 V off, against 0.29. From the stack with no layer, which wasn't the check's zero, they were 0.05 and 0.20 V off. At both doses the three came out in the measured order, and differences between them were 0.04 and 0.31 V off, against 0.26 and 0.47 for predicting none. The measured values were interpolated or scaled from other doses. The other elements, and the gap, thickness and energy, are unchecked.", "properties": {}}, "limits": "There is no silicon channel, gate metal or fixed charge, and the layer was put at the interface by hand. The potentials have no explicit long-range electrostatics. PET-MAD's energies favour large dipoles more than r²SCAN's do, so it probably exaggerates differences between layers. The slab's free faces can set its gap. The melt's height is fixed by an assumed volume for each oxide, which the added thickness mostly repeats.", "zero_of_the_shifts": "The blank only adds HfO₂ to HfO₂, which should shift nothing, yet its vacuum step lies 0.41 ± 0.05 V from that of the stack with no layer, for an unknown cause. So the zero of these shifts is unsure by about that much, and those from the blank were mostly more negative than the measured ones.", "cells": 115, "threshold_shift_V": {"mean": -0.424, "standard_error": 0.084}, "added_thickness_angstrom": {"mean": 5.338, "standard_error": 0.025}, "slab_gap_r2SCAN_plus_HSE06_opening_eV": {"mean": 3.518, "standard_error": 0.087}, "energy_per_cation_from_crystalline_oxide_eV": {"mean": 0.583, "standard_error": 0.022}, "single_cells_shifts_V": [-0.28, -0.11, -0.99, 0.66, 0.04, 0.34, -0.99, 0.42, -0.91, 0.9, -0.16, -0.44, 1.54, -0.24, -0.23, 0.45, -0.46, -1.64, 0.98, 1.67, 0.34, -1.22, -2.6, -0.58, -1.7, -1.5, -0.98, 0.24, -1.3, -0.6, 0.19, -0.79, -0.8, -2.43, -0.55, 0.11, 0.31, -1.52, -0.72, -1.56, -0.83, -0.27, -1.58, -1.07, 0.07, -0.36, 0.27, 1.12, -0.53, -1.18, 0.73, 0.3, 1.14, 0.65, -0.74, -0.72, -0.34, -0.54, -1.56, -0.38, -0.15, 0.14, 0.02, -0.81, -1.0, -0.26, 0.13, -1.37, -1.09, 0.46, -2.35, 1.29, 0.1, 0.83, -1.64, -0.62, 0.13, -0.15, -0.7, 0.51, -0.91, -0.04, -1.44, -1.71, -2.17, -0.99, -0.93, 0.46, -0.31, -1.4, 0.05, -1.39, -0.44, -0.92, 0.34, 0.14, -0.33, 0.97, -0.68, 0.35, -1.24, -0.38, -0.69, 0.13, -1.06, 1.16, -1.41, -0.51, -0.87, 0.33, -1.22, 0.69, -2.51, 1.08, -1.49], "report": "Means over 115 cells, each ± its standard error. Learned potentials melted, quenched and relaxed them, and r²SCAN relaxed their middles further.\nLeft out: 12 because the gap was under 0.2 eV; 1 because an atom of the melt reached an outer face.\nThreshold shift from the blank: −0.42 ± 0.08 V. Single cells scatter by 0.90 V, with quartiles of −1.00, −0.44 and +0.22 V.\nThat is a dipole of −0.10 ± 0.02 D for each added cation, counted positive where the hafnia's side is positive.\nFrom the stack with no layer, the shift would be −0.03 ± 0.08 V. At this dose that zero came nearer the measurements, on the three elements that were compared.\nFormal ionic charges on the same atoms, with no electronic screening, would give −1.30 ± 0.63 V from the blank.\nIn 4 of the cells, HSE06 at fixed atoms moves the shift by −0.04 ± 0.02 V. That isn't included.\nNo measured shift was compared for Sn.\nNo measured shift was compared for W.\nSn: effective coordination number 4.9, with Sn–O bonds of 2.02 Å. Of its oxygens, 27% also bind Si and 38% Hf. Its depths have a standard deviation of 2.9 Å.\nW: effective coordination number 4.4, with W–O bonds of 1.83 Å. Of its oxygens, 10% also bind Si and 42% Hf. Its depths have a standard deviation of 2.1 Å.\nAgainst the stack with no layer, Si–O–Si bridges change by −0.9 ± 0.2 a cell, and oxygens on just one Si by +2.0 ± 0.4. Against the blank, whose HfO₂ itself opens about two bridges, they change by +1.5 ± 0.2 and −2.9 ± 0.4.\nCells with an O–O bond: 8.\nThickness added to the stack with no layer: +5.34 ± 0.03 Å. The melt was held 5.19 Å taller, by an assumed 47.7 Å³ for each added cation with its oxygen, so this thickness mostly repeats an input.\nGap of the whole slab: 3.52 ± 0.09 eV, against 5.09 in the blank. It is r²SCAN's mean of 2.38 eV, plus the 1.14 eV that HSE06 adds in 4 of the cells.\nIn r²SCAN the highest filled state lies 95% on O, with 42% in the two unmelted outer layers. In r²SCAN the lowest empty state lies 45% on O, 35% on W, 16% on Sn, with 1% in the two unmelted outer layers. A state's shares are as our DFT code divides it among the atoms, and another division would give other shares.\nEnergy to take in a cation from SnO₂ (space group 136, relaxed in r²SCAN in VASP) and WO₃ (space group 14, relaxed in r²SCAN in VASP): +0.58 ± 0.02 eV. It includes what the fast quench leaves in the glass.\nThe blank's layer has as many cations as this one. What HSE06 adds to the blank is taken from a blank with eight. No cell was tested for whether bonds still join the silica to the hafnia.\nr²SCAN's root mean square force on the melted atoms was 0.24 eV/Å before it relaxed them. The largest force left in a cell has a median of 0.11 eV/Å, and is at most 2.31.", "run_times": ["melt and quench of 2 cells with the learned potential PET-MAD, 64 runs (186 atoms): 2,515 to 9,291 s each on 4 vCPUs (AMD EPYC, Intel Xeon).", "r²SCAN relaxation in our DFT code, 127 runs (186 atoms): 167 to 864 s each on 16 vCPUs (AMD EPYC, Intel Xeon).", "HSE06 single point in our DFT code, 4 runs (186 atoms): 613 to 890 s each on 16 vCPUs (AMD EPYC)."]}